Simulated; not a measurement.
{"material": "amorphous SiO₂/largely crystalline HfO₂ with an oxide layer of 50% La and 50% Y", "family": "dipole layers between amorphous silica and largely crystalline hafnia", "design": {"dopant": "Y", "codopant": "La", "share": 50}, "added_cations_1e14_per_cm2": {"La": 3.63, "Y": 3.63}, "method": "Learned potentials made this structure. NEP89 quenched the two films, and PET-MAD relaxed them, and then, with every mass set to 25 u, melted the middle of the stack at 5000 K, held it at 3200 K for 4.5 ps, cooled it to 1400 K in 9 ps and then to 100 K, and relaxed it. r²SCAN at 500 eV (PAW, Γ point, dipole correction) then relaxed it for up to 12 steps, towards 0.12 eV/Å. Atoms tagged 0 stayed where the potentials put them, and those tagged 2 moved as one body. The undoped stacks' and crystalline oxides' values were calculated beforehand in the DFT code, with the same PAW files. A threshold shift is the vacuum step of a blank, which is the same stack with a layer of HfO₂, less this stack's.", "check_against_measurements": "This method missed its check: for six elements, differences between mean shifts were 0.32 V off, where 0.25 was allowed and predicting no change gives 0.44. That supports a large change's direction, and not its size. The other quantities are unchecked. Measured with Y alone, in other stacks: −0.14 V for 0.1 nm of its oxide, and −0.22 V for 0.7 nm (Zheng et al., IEEE Transactions on Electron Devices, 2022).", "limits": "There is no silicon channel, gate metal or fixed charge, and the layer was put at the interface by hand. The potentials have no explicit long-range electrostatics. PET-MAD's energies favour large dipoles more than r²SCAN's do, so it probably exaggerates differences between layers. The slab's free faces can set its gap. The melt's height is fixed by an assumed volume for each oxide, which the added thickness mostly repeats.", "note": "This is one small glass. Its step scatters from glass to glass by 0.6 to 1.2 V, depending on the layer, so only the mean of many is a prediction. A state's shares are as the DFT code divides it among the atoms, and another division would give other shares.", "zero_of_the_shifts": "The blank only adds HfO₂ to HfO₂, which should shift nothing, yet its vacuum step lies 0.26 ± 0.05 V from that of the stack with no layer, for an unknown cause. So the zero of these shifts is unsure by about that much, and those from the blank were mostly more negative than the measured ones.", "threshold_shift_of_all_cells_V": {"mean": -0.47, "standard_error": 0.073, "cells": 127, "mean_from_the_stack_with_no_layer": -0.209}, "r2SCAN": {"vacuum_step_hafnia_less_silica_eV": -1.368, "slab_gap_eV": 4.333, "highest_filled_state_shares": {"Si": 0.04, "O": 0.95, "Hf": 0.0, "Y": 0.0, "La": 0.01}, "lowest_empty_state_shares": {"Si": 0.0, "O": 0.39, "Hf": 0.55, "Y": 0.03, "La": 0.02}, "threshold_shift_V": -0.473, "largest_force_left_eV_per_angstrom": 0.091, "dopants": {"La": {"effective_coordination_number": 6.59, "oxygen_bond_angstrom": 2.501, "share_of_its_oxygens_on_Si": 0.46, "share_of_its_oxygens_on_Hf": 0.58}, "Y": {"effective_coordination_number": 5.08, "oxygen_bond_angstrom": 2.241, "share_of_its_oxygens_on_Si": 0.4, "share_of_its_oxygens_on_Hf": 0.6}}, "Si_O_Si_bridges": 42, "oxygens_on_one_Si": 12, "O_O_bonds": 0}, "structure_from_the_learned_potentials": {"cell_angstrom": [10.5, 10.5, 29.0], "elements": "Si O O O O Si Si O O O Si O Si O O Si Si O Si Si O O O O O O O Si O O Si O O O O O O O Si O Si Si O O Si O Si O O O O Si O O O O Si O O O Si O O Si O O Si O O Si Si Si O O O O Hf O O Hf Hf O O O O O Hf O O O O O Hf O O O Hf O O O O O O Hf O O Hf Hf Hf O O O O O Hf O O Hf Hf Hf O O Hf O O Hf O O O O Hf Hf O O Hf O Hf O Hf Hf O Hf Hf O Y O O O O O La La O O Y La O O O La O Y O Y", "tags": "11111010010010001101010101001101001111001001101010010010000111100101101111211121121112111212112221221111212212122111111222222121212211222212222211111111111111111111", "positions_angstrom": [[6.716, 4.663, 13.857], [7.514, 9.985, 11.865], [4.53, 7.904, 12.151], [9.633, 2.441, 14.32], [2.502, 2.385, 14.074], [1.683, 9.349, 5.849], [9.048, 7.148, 9.405], [3.358, 4.165, 8.445], [4.925, 0.256, 5.607], [8.631, 8.665, 9.832], [9.61, 0.079, 6.033], [5.833, 0.377, 8.073], [3.124, 1.776, 11.261], [0.012, 7.313, 8.725], [5.95, 8.423, 5.277], [5.747, 9.278, 8.343], [8.538, 2.336, 9.949], [3.519, 1.756, 9.69], [7.364, 8.308, 6.121], [3.066, 1.069, 14.834], [2.105, 6.207, 7.692], [9.826, 3.307, 10.37], [8.967, 1.576, 5.855], [6.141, 5.913, 14.617], [4.511, 8.769, 7.398], [5.405, 8.655, 9.788], [7.072, 8.589, 7.705], [4.584, 9.181, 5.804], [9.022, 0.836, 10.234], [2.396, 0.393, 11.814], [1.116, 0.447, 8.154], [4.29, 0.08, 14.339], [8.209, 4.13, 6.546], [3.106, 8.949, 5.126], [4.649, 1.844, 11.874], [1.766, 8.441, 11.783], [7.126, 2.683, 10.766], [6.309, 6.441, 10.93], [8.014, 2.541, 6.777], [8.266, 6.064, 8.446], [8.76, 9.905, 10.906], [0.682, 6.831, 7.321], [0.907, 7.991, 6.242], [10.205, 9.716, 11.718], [7.65, 6.393, 11.84], [1.533, 2.036, 8.139], [8.026, 2.181, 14.47], [8.243, 2.182, 8.349], [1.402, 5.049, 9.949], [2.145, 10.183, 7.161], [6.48, 2.259, 6.37], [1.273, 9.842, 11.173], [10.131, 0.107, 7.591], [10.202, 5.732, 6.665], [1.844, 10.478, 15.05], [7.892, 6.78, 5.952], [8.597, 5.654, 6.896], [3.987, 2.076, 7.179], [8.492, 9.428, 5.714], [9.006, 6.368, 10.851], [0.722, 3.982, 10.997], [3.786, 6.428, 9.856], [0.444, 4.747, 12.399], [5.31, 1.259, 6.811], [0.48, 10.253, 5.155], [1.922, 2.892, 11.332], [3.064, 2.584, 8.377], [1.23, 10.25, 9.615], [7.884, 5.059, 12.767], [2.675, 5.5, 9.012], [4.928, 7.349, 10.696], [6.128, 2.513, 12.075], [9.126, 2.513, 17.84], [5.009, 2.793, 18.342], [1.926, 9.153, 22.06], [7.977, 7.575, 12.868], [7.142, 9.048, 18.396], [7.234, 7.694, 19.903], [8.924, 9.153, 22.059], [0.268, 9.038, 18.702], [1.832, 6.489, 19.742], [3.676, 8.826, 23.873], [9.346, 8.841, 14.777], [1.354, 5.682, 17.943], [0.162, 10.462, 20.255], [1.922, 1.18, 21.859], [0.166, 3.898, 18.343], [0.183, 5.15, 20.196], [5.221, 8.004, 18.386], [5.425, 3.901, 22.059], [7.256, 2.42, 19.792], [8.926, 3.905, 22.062], [5.566, 6.445, 19.696], [2.242, 8.24, 18.843], [3.675, 1.134, 23.813], [0.174, 6.386, 23.824], [3.677, 10.266, 22.342], [9.029, 7.861, 18.188], [7.176, 6.385, 23.818], [1.926, 3.904, 22.057], [7.17, 8.128, 16.416], [9.014, 5.177, 18.122], [3.651, 0.459, 19.991], [5.568, 1.271, 19.624], [0.178, 3.575, 23.872], [7.207, 10.412, 20.157], [5.425, 7.68, 23.449], [0.174, 10.268, 22.343], [9.229, 7.486, 16.159], [7.174, 3.575, 23.874], [0.045, 2.498, 19.901], [0.174, 8.828, 23.872], [8.923, 1.181, 21.862], [2.265, 3.119, 18.924], [3.321, 3.388, 17.268], [3.683, 5.68, 20.134], [7.96, 0.863, 15.39], [8.92, 1.282, 19.616], [8.932, 6.452, 19.744], [8.924, 7.681, 23.45], [8.926, 6.432, 21.865], [3.677, 6.384, 23.821], [5.425, 2.429, 23.448], [5.423, 1.18, 21.862], [0.175, 1.134, 23.815], [1.751, 1.356, 19.781], [7.173, 8.826, 23.873], [10.367, 6.008, 15.337], [5.423, 6.428, 21.865], [9.034, 10.316, 18.142], [8.925, 2.429, 23.448], [1.924, 7.682, 23.453], [0.105, 7.665, 20.131], [7.2, 5.178, 20.186], [0.176, 5.02, 22.35], [5.426, 9.151, 22.057], [3.676, 5.018, 22.348], [7.176, 1.133, 23.82], [1.882, 6.705, 16.122], [7.176, 5.016, 22.347], [1.924, 6.432, 21.868], [1.925, 2.429, 23.445], [7.176, 10.267, 22.346], [3.675, 3.575, 23.873], [7.214, 3.824, 18.177], [3.362, 5.173, 16.257], [1.106, 3.252, 16.582], [5.696, 3.876, 12.859], [1.405, 0.291, 18.07], [3.506, 7.992, 15.949], [7.103, 9.518, 13.974], [3.584, 9.772, 17.5], [3.511, 1.621, 16.347], [7.095, 1.746, 13.176], [5.27, 6.718, 16.367], [10.475, 7.19, 12.913], [0.575, 8.262, 16.748], [1.919, 6.99, 14.139], [5.761, 5.422, 17.975], [10.293, 0.739, 16.116], [5.792, 0.076, 18.028], [0.861, 3.766, 14.374], [7.337, 3.597, 14.985], [3.153, 8.762, 13.552]]}, "structure_after_r2SCAN": {"cell_angstrom": [10.5, 10.5, 29.0], "elements": "Si O O O O Si Si O O O Si O Si O O Si Si O Si Si O O O O O O O Si O O Si O O O O O O O Si O Si Si O O Si O Si O O O O Si O O O O Si O O O Si O O Si O O Si O O Si Si Si O O O O Hf O O Hf Hf O O O O O Hf O O O O O Hf O O O Hf O O O O O O Hf O O Hf Hf Hf O O O O O Hf O O Hf Hf Hf O O Hf O O Hf O O O O Hf Hf O O Hf O Hf O Hf Hf O Hf Hf O Y O O O O O La La O O Y La O O O La O Y O Y", "tags": "11111010010010001101010101001101001111001001101010010010000111100101101111211121121112111212112221221111212212122111111222222121212211222212222211111111111111111111", "positions_angstrom": [[6.817, 4.471, 13.747], [7.521, 9.819, 11.85], [4.638, 7.782, 12.133], [9.7, 2.116, 14.081], [2.7, 2.082, 13.807], [1.683, 9.349, 5.849], [9.048, 7.144, 9.389], [3.358, 4.165, 8.445], [4.925, 0.256, 5.607], [8.643, 8.655, 9.797], [9.61, 0.079, 6.033], [5.833, 0.377, 8.073], [3.1, 1.712, 11.29], [0.012, 7.313, 8.725], [5.95, 8.423, 5.277], [5.747, 9.278, 8.343], [8.515, 2.3, 9.936], [3.482, 1.781, 9.71], [7.364, 8.308, 6.121], [3.191, 0.777, 14.631], [2.105, 6.207, 7.692], [9.812, 3.265, 10.301], [8.967, 1.576, 5.855], [6.303, 5.73, 14.522], [4.511, 8.769, 7.398], [5.417, 8.625, 9.778], [7.072, 8.589, 7.705], [4.584, 9.181, 5.804], [8.983, 0.81, 10.276], [2.406, 0.291, 11.756], [1.116, 0.447, 8.154], [4.428, -0.223, 14.188], [8.209, 4.13, 6.546], [3.106, 8.949, 5.126], [4.657, 1.718, 11.821], [1.784, 8.328, 11.659], [7.079, 2.659, 10.678], [6.352, 6.358, 10.833], [8.014, 2.541, 6.777], [8.266, 6.064, 8.446], [8.775, 9.854, 10.908], [0.682, 6.831, 7.321], [0.907, 7.991, 6.242], [10.229, 9.66, 11.695], [7.661, 6.264, 11.784], [1.533, 2.036, 8.139], [8.088, 1.962, 14.294], [8.243, 2.182, 8.349], [1.406, 5.003, 9.937], [2.145, 10.183, 7.161], [6.48, 2.259, 6.37], [1.283, 9.76, 11.126], [10.131, 0.107, 7.591], [10.202, 5.732, 6.665], [1.953, 10.193, 14.771], [7.892, 6.78, 5.952], [8.597, 5.654, 6.896], [3.987, 2.076, 7.179], [8.492, 9.428, 5.714], [9.029, 6.333, 10.813], [0.692, 3.916, 10.932], [3.797, 6.403, 9.845], [0.387, 4.64, 12.34], [5.31, 1.259, 6.811], [0.48, 10.253, 5.155], [1.847, 2.804, 11.369], [3.064, 2.584, 8.377], [1.218, 10.21, 9.585], [7.907, 4.858, 12.587], [2.675, 5.5, 9.012], [4.983, 7.285, 10.648], [6.116, 2.407, 11.991], [9.183, 2.074, 17.55], [4.982, 2.449, 18.144], [1.919, 8.718, 21.785], [7.966, 7.371, 12.896], [7.118, 8.664, 18.195], [7.234, 7.267, 19.659], [8.918, 8.718, 21.784], [0.246, 8.626, 18.467], [1.818, 6.07, 19.475], [3.669, 8.392, 23.598], [9.341, 8.775, 14.675], [1.301, 5.313, 17.672], [0.162, 10.052, 19.989], [1.915, 0.745, 21.584], [0.161, 3.483, 18.069], [0.187, 4.723, 19.921], [5.196, 7.613, 18.18], [5.418, 3.466, 21.784], [7.274, 2.012, 19.464], [8.919, 3.47, 21.787], [5.572, 6.011, 19.432], [2.216, 7.813, 18.558], [3.668, 0.699, 23.538], [0.167, 5.951, 23.548], [3.67, 9.831, 22.067], [9.009, 7.428, 17.928], [7.169, 5.95, 23.543], [1.92, 3.47, 21.782], [7.107, 7.897, 16.189], [9.005, 4.722, 17.881], [3.639, 0.071, 19.707], [5.559, 0.911, 19.371], [0.171, 3.14, 23.597], [7.197, 10.008, 19.904], [5.418, 7.246, 23.174], [0.167, 9.833, 22.068], [9.144, 7.272, 15.89], [7.167, 3.14, 23.599], [0.032, 2.092, 19.651], [0.168, 8.394, 23.597], [8.916, 0.746, 21.587], [2.238, 2.742, 18.665], [3.321, 3.092, 17.049], [3.675, 5.257, 19.842], [7.906, 0.68, 15.238], [8.925, 0.877, 19.337], [8.919, 6.013, 19.473], [8.918, 7.246, 23.174], [8.92, 5.997, 21.59], [3.67, 5.95, 23.546], [5.418, 1.994, 23.173], [5.416, 0.745, 21.587], [0.168, 0.7, 23.54], [1.738, 0.972, 19.519], [7.166, 8.391, 23.598], [10.308, 5.829, 15.097], [5.416, 5.993, 21.59], [9.01, 9.884, 17.894], [8.918, 1.995, 23.173], [1.917, 7.247, 23.177], [0.091, 7.238, 19.876], [7.192, 4.75, 19.918], [0.169, 4.585, 22.074], [5.419, 8.716, 21.781], [3.669, 4.584, 22.072], [7.169, 0.699, 23.544], [1.82, 6.408, 15.914], [7.169, 4.582, 22.072], [1.917, 5.997, 21.593], [1.918, 1.995, 23.169], [7.17, 9.833, 22.07], [3.668, 3.141, 23.597], [7.221, 3.395, 17.826], [3.358, 4.896, 16.055], [1.176, 2.96, 16.288], [5.693, 3.735, 12.834], [1.387, -0.082, 17.819], [3.463, 7.692, 15.738], [6.925, 9.353, 13.906], [3.568, 9.428, 17.308], [3.556, 1.324, 16.147], [7.124, 1.616, 13.016], [5.209, 6.396, 16.176], [10.501, 7.016, 12.785], [0.545, 7.996, 16.487], [1.958, 6.669, 13.932], [5.802, 5.039, 17.691], [10.27, 0.263, 15.822], [5.778, -0.289, 17.794], [0.981, 3.396, 14.102], [7.471, 3.4, 14.85], [3.144, 8.497, 13.466]]}, "run_times": ["melt and quench of 2 cells with the learned potential PET-MAD, 64 runs (164 atoms): 2,555 to 6,030 s each on 4 vCPUs (AMD EPYC, Intel Xeon).", "r²SCAN relaxation, 128 runs (164 atoms): 91 to 1,056 s each on 16 vCPUs (AMD EPYC, Intel Xeon).", "HSE06 single point, 4 runs (164 atoms): 394 to 1,043 s each on 16 vCPUs (AMD EPYC, Intel Xeon)."]}